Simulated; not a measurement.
{"series": "IrH(CO)3*, on the clean faces of conductors", "what_changes": "the face", "about": "These values are gathered from the members' own records, and the series may have further members that aren't given here. A pair of members is compared in the methods that have both. The methods disagree on it if two put it in opposite orders, each by more than any stated margin, and it's otherwise too close to tell if one is within that margin. Signs are counted likewise. A percentage is null where the mean size is within the margin. Agreement between methods doesn't show that they're right.", "quantities": [{"quantity": "the energy of Ir(solid) + 3 CH4(g) + 3 H2O(g) → IrH(CO)3* + 8.5 H2(g), in eV", "methods_and_checks": ["Plane-wave PAW DFT. rev-vdW-DF2 made the structures and vibrations, from starts that learned potentials proposed, and r²SCAN+rVV10, optB88-vdW and RPBE are single points on those structures. optB88-vdW is close kin to rev-vdW-DF2, so their agreement shows little, and RPBE has no dispersion, so it binds large fragments too weakly. A star marks what is adsorbed. Each fragment is alone in its cell on a clean face, where a film that grows is crowded and rough. Energies are electronic, with no zero-point energy unless they say so. Against 9 binding energies of H, O and small molecules on Ru, Rh and Ir, derived from measurements, the mean absolute error was 0.33 eV (29% of the mean size) in rev-vdW-DF2, 0.49 (43%) in r²SCAN+rVV10, 0.33 (29%) in optB88-vdW and 0.29 (25%) in RPBE. In rev-vdW-DF2, all of them were too strong. RPBE's error is mostly that of NH₃ and two alkanes, which it binds too weakly or not at all. In rev-vdW-DF2, 7 differences between them of over 0.2 eV (0.61 on average) were 25% off, and 100% had the right sign. So rev-vdW-DF2 missed our pass mark (0.2 eV and 25%, with differences under 50% off and 85% right in sign). Trends between faces are barely tested. No measured case had a halogen, a precursor or a large ligand, or was on Mo or a compound. In all 26 whole reactions that were checked against tabulated enthalpies (of metal halides, carbonyls and RuO₄), all four methods put the way from the gaseous precursor to the film too far uphill, by a mean 1.6 to 1.9 eV a molecule (47% to 57% of the mean size). Their spread doesn't show this error, and how it's shared among the steps is unknown."], "members": [{"member": "Ir(111)", "rev-vdW-DF2": 3.41, "r²SCAN+rVV10": 3.75, "optB88-vdW": 3.15, "RPBE": 4.35}, {"member": "IrAl(110)", "note": "In DFT 1 of its 5 starts didn't stay whole, and the lowest of those became IrH(CO)2* + CO*, so this minimum may be a high and short-lived one, whose energy is no guide to how strongly the face binds it.", "rev-vdW-DF2": 3.69, "r²SCAN+rVV10": 4.17, "optB88-vdW": 3.45, "RPBE": 4.58}], "agreement": {"margin": 0.05, "all methods but RPBE": {"on_each_member's_sign": {"agree": 2, "disagree": 0}, "on_each_pair's_order": {"agree": 1, "disagree": 0}}, "all methods": {"on_each_member's_sign": {"agree": 2, "disagree": 0}, "on_each_pair's_order": {"agree": 1, "disagree": 0}}, "r²SCAN+rVV10 against rev-vdW-DF2": {"on_each_member's_sign": {"agree": 2, "disagree": 0}, "on_each_pair's_order": {"agree": 1, "disagree": 0}, "mean_difference": 0.41, "mean_absolute_difference_as_percent_of_the_mean_size": 11.5, "mean_absolute_difference_in_changes_between_members_as_percent_of_their_mean_size": 50.0}, "optB88-vdW against rev-vdW-DF2": {"on_each_member's_sign": {"agree": 2, "disagree": 0}, "on_each_pair's_order": {"agree": 1, "disagree": 0}, "mean_difference": -0.25, "mean_absolute_difference_as_percent_of_the_mean_size": 7.0, "mean_absolute_difference_in_changes_between_members_as_percent_of_their_mean_size": 7.1}, "RPBE against rev-vdW-DF2": {"on_each_member's_sign": {"agree": 2, "disagree": 0}, "on_each_pair's_order": {"agree": 1, "disagree": 0}, "mean_difference": 0.915, "mean_absolute_difference_as_percent_of_the_mean_size": 25.8, "mean_absolute_difference_in_changes_between_members_as_percent_of_their_mean_size": 17.9}}}]}